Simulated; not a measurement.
{"formula": "Fe2GaCl8", "space_group": "Cm", "property": "Bader charges", "method": {"name": "r²SCAN+U+rVV10 (U = 2.5 eV on Fe), with Bader's analysis of the density", "program": "our DFT code", "known_error": "In our tests on over 100 crystals, our DFT code's and VASP's mean charges of an element differed by 0.01 e in the median, and by about 0.3 e at most, in perchlorates, where our DFT code's match a calculation with all the electrons."}, "notes": ["Sites are numbered by element in the order of the structure's list, and are given only where an element's atoms differ by 0.05 e or more.", "A Bader charge is not an oxidation state: in a salt it's usually smaller, and in an alloy it also counts how the atoms share the space.", "Our own script averages the atoms' charges, and gives any maximum of the density on a bond between two like atoms of a non-metal or metalloid to those atoms.", "The remaining notes are on the crystal's structure and ground state.", "In our tests on five chlorides and bromides, the gap in r²SCAN with a U was up to 1.5 eV too narrow.", "r²SCAN+U+rVV10 can choose the wrong magnetic order, or give one to a crystal that really has none.", "With a U, an order of the d orbitals can distort a crystal far more than it really does."], "caution": "The crystal's structure or ground state is in some doubt; see the notes after the results.", "values": {"mean_charges_e": {"Fe": 1.46, "Ga": 1.67, "Cl": -0.57}, "charges_of_unlike_sites_e": {"Fe1": 1.31, "Fe2": 1.61, "Cl1": -0.62, "Cl2": -0.56, "Cl3": -0.5, "Cl4": -0.65, "Cl5": -0.59, "Cl6": -0.54}, "mean_basin_volumes_Å3": {"Fe": 12.2, "Ga": 9.2, "Cl": 30.5}}, "structure": {"cell": {"a": 13.253, "b": 7.015, "c": 6.003, "beta": 90.85}, "sites": [["Fe", "2a", 0, 0, 0], ["Fe", "2a", 0.3328, 0, 0.8359], ["Ga", "2a", 0.1611, 0, 0.4141], ["Cl", "2a", 0.012, 0, 0.6153], ["Cl", "2a", 0.3327, 0, 0.2044], ["Cl", "2a", 0.4871, 0, 0.7333], ["Cl", "2a", 0.8411, 0, 0.0962], ["Cl", "4b", 0.1037, 0.2341, 0.1785], ["Cl", "4b", 0.2431, 0.2316, 0.6531]], "relaxed_in": "r²SCAN+U+rVV10 (U = 2.5 eV on Fe)", "starting_structure": "a calculated one from the Alexandria database"}, "ground_state": {"method": "r²SCAN+U+rVV10", "program": "our DFT code", "energy_above_hull_meV_per_atom": 118, "magnetic_order": "ferromagnetic", "kind_of_order_is_decided_in_this_method": false}, "notes_on_the_results": {"notes": ["The remaining notes are on the crystal's structure and ground state.", "The crystal's relaxation moved far from the starting structure.", "The crystal's relaxation began in space group C2/m with 11 atoms in the primitive cell, and didn't keep that symmetry.", "The magnetic order is undecided, since an order that lay near or below parallel spins in rougher runs has no final run on this structure."]}, "run_times": {"this_property": ["Our DFT code, r²SCAN+U+rVV10 single point with Bader charges (11 atoms, 144 k-points, spin-polarised): 84 s on 16 vCPUs (Intel Xeon)."]}}